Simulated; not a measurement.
{"formula": "FrCmTe2", "space_group": "P6_3/mmc", "property": "refractive index and optical absorption", "method": {"name": "r²SCAN+rVV10 by independent particles, moved to HSE06's gap, without excitons, local fields, phonons or spin–orbit coupling", "program": "dft", "known_error": "We have no test on magnets, and in our tests on 54 other crystals with direct gaps over 1.2 eV, it missed the refractive index measured below the gap by 3% on average."}, "notes": ["In a magnet one shift for all transitions is crude, and those within an ion's own shell, which colour many such crystals, are missing. If p, d or f levels of Cm and Te form a band edge, spin–orbit coupling mixes them, which can brighten a weak or forbidden transition, though not one that parity forbids, and can shrink the spread between polarisations. r²SCAN+rVV10 misplaces the f levels of Cm, so the transitions from or to them are unreliable.", "The onsets share the error of HSE06's gap. We have no test on such magnets, and in our tests on four magnetic dioxides of actinides HSE06 missed the measured gap by 0.3 eV on average.", "The remaining notes are on the crystal's structure and ground state.", "Nearly all the compounds of Cm and Fr from which the hull is built are copies of like elements' compounds, so a missing competing phase is likelier than usual.", "The gap in r²SCAN+rVV10 is typically 20 to 30% too narrow, by our tests.", "With spin–orbit coupling a gap in r²SCAN+rVV10 is usually too narrow, so it needn't be nearer the real one than the gap without.", "r²SCAN+rVV10 can choose the wrong magnetic order, or give one to a crystal that really has none."], "caution": "Some of these results are doubtful; see the notes after them.", "structure": {"cell": {"a": 4.582, "c": 18.059}, "sites": [["Fr", "2c", "1/3", "2/3", 0.25], ["Cm", "2a", 0, 0, 0], ["Te", "4f", "1/3", "2/3", 0.5952]], "relaxed_in": "r²SCAN+rVV10", "starting_structure": "a guess, made by putting other elements into another crystal's structure, with its cell estimated from like compounds, by learned potentials and a fit to DFT's volumes"}, "values": {"refractive_index_at_long_wavelengths": 2.55, "electronic_permittivity": 6.48, "refractive_index_at_589_nm": 2.94, "refractive_index_at_589_nm_by_polarisation": {"across c": 3.04, "along c": 2.75}, "birefringence_at_long_wavelengths": 0.121, "birefringence_at_589_nm": 0.363, "abbe_number": null, "onset_of_direct_absorption_at_1_per_μm_eV": 2.16, "onset_above_band_gap_eV": 0.15, "onset_of_direct_absorption_at_10_per_μm_eV": 2.74, "direct_absorption_at_589_nm_per_μm": 0.74, "efficiency_of_an_ideal_solar_cell_0.5_μm_thick_by_direct_absorption_percent": 18.8}, "ground_state": {"method": "r²SCAN+rVV10", "program": "dft", "energy_above_hull_meV_per_atom": 0, "magnetic_order": "antiferromagnetic"}, "notes_on_the_results": {"notes": ["Every transition is moved up by 0.33 eV, which makes the least direct gap 2.01 eV, as in HSE06. That is also its band gap.", "The transition across r²SCAN+rVV10's least direct gap is weak: its Kane energy 2|p|²/m is 0.61 eV, as a mean over polarisations (0.92 across c and 0.00 along c). That is summed over the 2 transitions within about 0.03 eV of the lowest. The first transition at that point whose mean Kane energy is 1 eV or more lies 0.65 eV higher.", "Some polarisation reaches 1 per μm at 2.04 eV, and at 2.48 eV all of them do, a spread of 0.45 eV. By axis, it is first reached at 2.09 eV across c and 2.48 eV along c.", "Up to 9 eV, the mean ε₂, smoothed by 0.1 eV, has peaks of 8.0 at 3.4 eV and 9.0 at 5.6 eV.", "Light of 589 nm lies above the direct gap, so the index there is the real part of a complex one, which we haven't tested and which can change fast with the wavelength. The mean index rises by 0.3423 from 656 to 486 nm, for an Abbe number of 5.7, which doesn't count, since the crystal absorbs at or near those wavelengths.", "Sunlight (AM1.5G) offers 14.4 mA/cm² above the band gap of 2.01 eV, of which a film 500 nm thick on a mirror, with no reflection at its front, absorbs 12.0. With only the radiative loss of a perfect absorber with that gap, a film's efficiency would be 18.8%.", "The order of its spins splits polarisations that the given structure makes alike, so the spread of the onsets is unsure, and the birefringence may owe something to that order.", "Spin–orbit coupling, which is left out, narrows the band gap by an estimated 0.26 eV, and may move the onsets by as much. The absorption at 589 nm could then be much stronger.", "The remaining notes are on the crystal's structure and ground state.", "The ground state's band edges weren't searched for again with spin–orbit coupling, so its gap with that may be too wide."]}, "run_times": {"this_property": ["HSE06 single point with band energies (16 atoms, 8 k-points, bands at 2 k-points, spin-polarised): 6.7 min on 32 vCPUs (Intel Xeon).", "PBEsol+U single point (16 atoms, 6 k-points, spin-polarised): 29 s on 4 vCPUs (Intel Xeon).", "HSE06 single point (16 atoms, 8 k-points, spin-polarised): 3.3 min on 32 vCPUs (Intel Xeon).", "r²SCAN+rVV10 single point with independent-particle optics, 2 runs (16 atoms, 64 k-points, spin-polarised): 2.7 min (1 k-point for the optics, 84 empty bands) and 62 min (157 empty bands, k·p interpolation between the k-points) on 16 vCPUs (Intel Xeon).", "Together these used 23 vCPU-hours."]}}